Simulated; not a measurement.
{"formula": "Zr2ON2", "space_group": "P1", "property": "orbital make-up of the electronic states", "method": {"name": "r²SCAN, with Löwdin's projections of the states", "program": "our DFT code", "known_error": "In our tests on 61 crystals, our DFT code and VASP agreed within 0.05 eV on a centre and 1 point on a share nine times in ten, but another choice of orbitals often changes a share by 10 to 60% of itself, and typically moves a centre by 0.1 eV, or by 0.3 for an early metal's d and 0.7 for a metal's p."}, "notes": ["Our DFT code projects the states on free atoms' orbitals, made orthogonal by Löwdin's method, and our own script averages over energy, so counts and shares are approximate.", "A shell's centre is the mean energy of the middle 80% of its filled states, over all its element's atoms, and its marks are the means around their 10% and 90% points. Its count includes its share of the bonds, so a formally empty shell has one too.", "What a shell has below the lowest energy that is counted, as in the 2s bands of N, O and F, is left out, so its count can be short.", "Energies are from the valence-band top, and states are counted down to −12 eV. A shell may have gaps between its marks, so its centre is a mean and needn't be a level. Weight in a distant band can pull a mark far out, and the centre too.", "The shares of the highest filled and the lowest empty state are means over any states that are degenerate with them. Those within 0.3 eV can differ, since a flatter band nearby can outweigh that state.", "The rest of the states lies in shells that aren't named, such as most elements' outer s, or in no orbital, as between the atoms. Most metals' empty p shells aren't projected on, so their neighbours' counts and shares take in part of that weight.", "The remaining notes are on the crystal's structure and ground state.", "The gap in r²SCAN is typically 20 to 30% too narrow, by our tests."], "values": {"filled_shells": {"Zr 4d": {"electrons_per_atom": 1.9, "centre_eV": -3.14, "lower_mark_eV": -4.8, "upper_mark_eV": -1.2}, "O 2p": {"electrons_per_atom": 5.0, "centre_eV": -3.81, "lower_mark_eV": -5.0, "upper_mark_eV": -1.6}, "N 2p": {"electrons_per_atom": 4.2, "centre_eV": -2.08, "lower_mark_eV": -3.9, "upper_mark_eV": -0.6}}, "shares_within_0.3_eV_of_the_valence_band_top_percent": {"N 2p": 81, "Zr 4d": 10, "O 2p": 5, "the rest": 4}, "shares_within_0.3_eV_of_the_conduction_band_bottom_percent": {"Zr 4d": 90, "N 2p": 6, "O 2p": 2, "the rest": 2}, "shares_of_the_highest_filled_state_percent": {"N 2p": 82, "Zr 4d": 10, "O 2p": 3, "the rest": 4}, "shares_of_the_lowest_empty_state_percent": {"Zr 4d": 92, "N 2p": 5, "O 2p": 1, "the rest": 1}}, "structure": {"cell": {"a": 8.776, "b": 8.785, "c": 8.794, "alpha": 109.49, "beta": 109.44, "gamma": 109.38}, "sites": [["Zr", "1a", 0, 0, 0], ["Zr", "1a", 0.0001, 0.4952, 0.5037], ["Zr", "1a", 0.0305, 0.2351, 0.7138], ["Zr", "1a", 0.2137, 0.4515, 0.1718], ["Zr", "1a", 0.2412, 0.6901, 0.9569], ["Zr", "1a", 0.2663, 0.2159, 0.4764], ["Zr", "1a", 0.2871, 0.9577, 0.7471], ["Zr", "1a", 0.4656, 0.1802, 0.2175], ["Zr", "1a", 0.4935, 0.4168, 0.9267], ["Zr", "1a", 0.4975, 0.9235, 0.4316], ["Zr", "1a", 0.53, 0.7405, 0.719], ["Zr", "1a", 0.7133, 0.4504, 0.6694], ["Zr", "1a", 0.737, 0.1908, 0.9545], ["Zr", "1a", 0.7553, 0.708, 0.4541], ["Zr", "1a", 0.7787, 0.9492, 0.2456], ["Zr", "1a", 0.9691, 0.6726, 0.2183], ["O", "1a", 0.0079, 0.2385, 0.443], ["O", "1a", 0.0199, 0.9345, 0.2267], ["O", "1a", 0.2001, 0.9301, 0.9525], ["O", "1a", 0.4774, 0.6574, 0.4335], ["O", "1a", 0.5203, 0.9455, 0.1857], ["O", "1a", 0.7665, 0.4451, 0.9338], ["O", "1a", 0.7998, 0.7444, 0.7366], ["O", "1a", 0.9848, 0.432, 0.2344], ["N", "1a", 0.0195, 0.7467, 0.4922], ["N", "1a", 0.2162, 0.7189, 0.2044], ["N", "1a", 0.232, 0.1582, 0.6851], ["N", "1a", 0.2592, 0.2488, 0.235], ["N", "1a", 0.2825, 0.6945, 0.7265], ["N", "1a", 0.2971, 0.4804, 0.9793], ["N", "1a", 0.4828, 0.4773, 0.7028], ["N", "1a", 0.4894, 0.1715, 0.4742], ["N", "1a", 0.5108, 0.9771, 0.6902], ["N", "1a", 0.5206, 0.2146, 0.0063], ["N", "1a", 0.7075, 0.6754, 0.1897], ["N", "1a", 0.7145, 0.4365, 0.421], ["N", "1a", 0.7384, 0.9655, 0.9969], ["N", "1a", 0.777, 0.9765, 0.5022], ["N", "1a", 0.9772, 0.1947, 0.9209], ["N", "1a", 0.9775, 0.4662, 0.7359]], "relaxed_in": "r²SCAN", "starting_structure": "a calculated one from the Materials Project"}, "ground_state": {"method": "r²SCAN", "program": "our DFT code", "energy_above_hull_meV_per_atom": 0, "magnetic_order": "none"}, "run_times": {"this_property": ["Our DFT code, r²SCAN single point with density of states (40 atoms, 4×4×4 k-mesh, 8×8×8 k-mesh for the density of states): 14 min on 16 vCPUs (AMD EPYC)."]}}